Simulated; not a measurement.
{"formula": "Mg2SbN3", "space_group": "Cmc2_1", "property": "point defect", "of": {"defect": "interstitial Sb"}, "method": {"name": "r²SCAN supercell at one k-point, searched from several starting structures in PBEsol, corrected for its size, and set against HSE06's band edges", "program": "VASP 6.6.1, with our DFT code for the band edges and the permittivity, and pydefect 0.10.1 for the correction", "known_error": "This sort of defect wasn't checked systematically, but donors' levels deeper than 0.1 eV were 0.4 eV from measured ones on average, and anion vacancies' 0.6 eV; formation energies were 0.5 eV off for Schottky and Frenkel pairs, nearly all in halides, and a like calculation of neutral oxygen vacancies was 0.8 eV off."}, "notes": ["Charges from +5 to +1 were calculated, in a supercell of 72 atoms whose images lie 10.3 Å apart. There, at one mean-value k-point, away from Γ, VASP relaxed 20 defect structures with PBEsol, and then, with r²SCAN, the best at each charge that the defect held. A relaxation stops, often at its first step in the second functional, once it is predicted to gain under 4 meV more in the first or 8 meV in the second, and that gain is counted. One that runs out of steps may have up to 50 meV left. The size correction (after Kumagai and Oba) uses a static permittivity of 8.1 to 10.4 by axis.", "The remaining notes are on the crystal's structure and ground state.", "The gap in r²SCAN is typically 20 to 30% too narrow, by our tests."], "caution": "Some of these results are doubtful; see the notes after them.", "values": {"host_band_gap_eV": 2.7, "stable_charges": [5, 3, 1], "further_charges_may_be_stable": true, "transition_levels": [{"charges": "+5/+3", "above_valence_band_eV": 0.06, "below_conduction_band_eV": 2.65}, {"charges": "+3/+1", "above_valence_band_eV": 1.99, "below_conduction_band_eV": 0.71}], "formation_energy_with_fermi_level_at_valence_band_top_eV": {"+5": 0.65, "+4": 0.74, "+3": 0.76, "+1": 4.75}, "formation_energy_with_fermi_level_in_mid_gap_eV": 4.81, "growth_for_these_energies": {"chemical_potentials_from_elements_at_0_K_eV": {"Sb": 0.0}, "in_equilibrium_with": ["elemental Sb", "solid Mg₃N₂ from the Materials Project"]}}, "structure": {"cell": {"a": 10.257, "b": 5.897, "c": 5.357}, "sites": [["Mg", "8b", 0.1703, 0.1622, 0], ["Sb", "4a", 0, 0.3244, 0.4942], ["N", "4a", 0, 0.347, 0.8752], ["N", "8b", 0.1606, 0.1745, 0.3893]], "relaxed_in": "r²SCAN", "starting_structure": "a calculated one from the Materials Project"}, "ground_state": {"method": "r²SCAN", "program": "our DFT code", "energy_above_hull_meV_per_atom": 0, "magnetic_order": "none"}, "notes_on_the_results": {"notes": ["Aligned by the mean electrostatic potential, HSE06's valence-band top lies 0.56 eV below r²SCAN's, and its conduction-band bottom 0.16 eV above r²SCAN's, whose gap is 1.99 eV with the supercell's settings. These values leave out spin–orbit coupling, which hardly changes the ground state's gap. Unless it is said below, a deep level stays put while those edges move, so its depth changes by that edge's shift.", "The level (+5/+3) takes more than one electron at once, but there the charge +4 lies 0.04 eV higher, so near that a negative U isn't shown. The level (+3/+1) is where those two charges cross, but the charge +2 may be stable between them, since no state was found that holds its electron, but with a calculated band mass of 0.24 free-electron masses that would be bound too tightly for a hydrogen-like model. The charge of +1 may not be stable at all, since the state at a charge of +2 may lie lower.", "At a charge of +3, it has 3 N at 2.07 to 2.12 Å, and 2 Mg atoms have moved 0.9 to 1.1 Å away from it. At a charge of +1, it has 3 N at 2.04 to 2.21 Å, and one N atom has moved 1.0 Å away from it. At a charge of +5, it has 5 N at 1.99 to 2.40 Å, and one Mg atom has moved 1.2 Å away from it.", "By these energies the crystal can't form from N₂ at 1000 K and 1 bar (−1.03 eV for N), so the growth that needs the least of that gas is taken, whether or not it is the best.", "No run was made at a negative charge, since the search stops where PBEsol shows no level of the defect's own for more electrons, so such a state isn't ruled out. That near the valence-band top, and at so high a charge, (+5/+3) may not lie in the gap at all, given the error of the correction for the cell's size. At a charge of +5 the correction for the cell's size is 6.8 eV. It takes the charge as a point, and hasn't been tested here at so high a charge, so what rests on that state is less sure than usual. No search was made for a distortion that traps its electron on the host's atoms, and one so light is taken to stay free.", "These further numbers aren't settled. By r²SCAN's own states, at +5, +4, +3, +2 and +1, (+3/+2) lies 0.01 eV inside the conduction band.", "No charge more negative than +1 was calculated. The defect may rearrange again to take more carriers, so which of those are stable isn't known.", "These numbers aren't settled, and are only for information. With the Fermi level at the valence-band top, the formation energy came out at 7.41 eV at a charge of 0. Counted from the valence-band top, the runs put the level (+1/0) at 2.66 eV.", "The size correction reaches 6.8 eV, so the energy at a charge of +5, +4 and +3 is less sure. The level (+5/+3) lies inside r²SCAN's own valence band, and would leave the gap if it moved with that edge to HSE06's. Only its likeliest places were calculated, so a lower one may have been missed. Only the nearest neighbours are listed, so longer bonds may be left out. HSE06 often makes so wide a gap too narrow, by a few tenths of an eV or, in the widest, by over 2 eV, so levels may lie further from one edge or both than is given, and one just inside the true gap may be missed. The edges' error also passes into the formation energies of charged states, and of those with a shallow or localised carrier.", "The remaining notes are on the crystal's structure and ground state.", "An estimate puts this formula's other structure higher. It rests on a stored DFT result in our DFT code's r²SCAN+rVV10, shifted by a fit to the scale of our DFT code's r²SCAN. Only the shift depends on a structure that a learned potential relaxed."]}, "run_times": {"this_property": ["Our DFT code, r²SCAN single point (12 atoms, 72 k-points): 8 s on 4 vCPUs (AMD EPYC).", "Our DFT code, HSE06 single point with band energies (12 atoms, 64 k-points, bands at 2 k-points): 38 s on 16 vCPUs (AMD EPYC).", "Our DFT code, r²SCAN single point with band energies (12 atoms, 150 k-points, bands at 4 k-points): 11 s on 4 vCPUs (AMD EPYC).", "Our DFT code, r²SCAN DFPT Γ-point phonons, permittivity and Born charges with their ground state (12 atoms, 96 k-points, further k-points of its own for the field's response): 3.0 min on 4 vCPUs (Intel Xeon Platinum 8488C).", "pydefect, finite-size charge corrections, 25 runs: 1 to 3 s each on 4 vCPUs (AMD EPYC), summing to 51 s.", "Its runs, timed or not, include those on the perfect crystal, and any on an element, but not those behind its hull of competing phases."]}}